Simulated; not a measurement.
{"molecule": "AsH(NH2)", "what": "The cross section and rate for the ionisation of amidohydridoarsenic by electrons, with its polarisability, in the gas", "formula": "H3AsN", "ligands": {"NH2": "amido"}, "about": "Each species is calculated as one molecule in vacuum, in its lowest form found. Molecules are chosen to fill series, and some have never been made.", "series": ["The ions of MH(NH2), in the gas", "The ions of AsHX, in the gas", "The ions of AsHₙ(NH2), in the gas", "The ions of AsH₂₋ₙ(NH2)ₙ, in the gas"], "method": {"structure": "The lowest form found of the neutral, a doublet, from starts that the learned potential OrbMol-v2 proposed. It was relaxed in ωB97X-D3(BJ), in PySCF.", "cross_section": "The binary-encounter-Bethe (BEB) model of Kim and Rudd (Phys. Rev. A 50, 3954), a formula with no fitted constant, on the binding and kinetic energies of Hartree–Fock orbitals from PySCF 2.15.1. Those are in def2-TZVP. The level with the largest share (96%) of the orbital that ωB97X-D3(BJ)'s ion lacks is moved to ωB97M-V's vertical ionisation energy, as is any that lies above that, and the others keep Hartree–Fock's energies, which are often too deep. The rates depend strongly on those levels, so they're rougher than the peak. It's the total over all the ions that a collision gives, but leaves out excitation followed by autoionisation. Orbitals of like energies are listed together. Atoms beyond Ne have that basis uncontracted, and SBKJC core potentials, after Huo and Kim (Chem. Phys. Lett. 319, 576). Ionisation from those cores is left out.", "on_G₀W₀'s_levels": "The same sum, on ωB97X-D3(BJ)'s orbitals in that basis, with their binding energies from PySCF's G₀W₀ (density-fitted, by analytic continuation), and with no level moved. Each estimates a band of the photoelectron spectrum, without spin–orbit coupling, though beyond about 20 eV a real band often breaks up into satellites. Levels that DFT puts deeper than 40 eV only keep DFT's energies, and are marked so. A level's make-up is Löwdin's, in the free atoms' orbitals. Each spin has levels of its own, which only roughly stand for the ion's multiplets.", "dipole_and_polarisability": "ωB97M-V without its VV10 term, in PySCF, with all electrons in x2c-TZVPPall and diffuse functions. The polarisability is the electronic part alone, from the dipole in small static fields."}, "checks_against_measurements": ["On 13 measured peak cross sections of main-group molecules (etchants, CO2 and halides of Si, Ga, Ge and Sn), BEB on Hartree–Fock's levels is off by a mean of 1.54 Å² (20.6%), and it misses the limits that were set beforehand (20% in values, 50% in their differences, and 85% of those with the right sign). Its mean signed error is -9.8%, and its largest is 3.71 Å². Its differences between related molecules are 38% off, and 10 of the 11 that are clearly not zero have the right sign. On those 13, BEB on G₀W₀'s levels is off by 22.7%, and misses the limits too. On 7 more (alcohols, oxides of nitrogen and C2H2), which are too few to judge, the two are off by 12.5% and 20.6%, or 16.1% and 19.5% with a rough value for SiMe4.", "The rates, and the cross sections away from the peak, aren't checked.", "On 240 measured photoelectron bands up to 20 eV, of 50 small closed-shell molecules with no metal (matched in order), G₀W₀ is off by a mean of 0.24 eV (1.6%) and at most 1.0 eV, which passes the limit of 3% that was set beforehand. On 58 measured first bands of closed shells, many with heavy atoms, G₀W₀ is off by a mean of 0.15 eV (1.3%) and at most 0.5 eV, which passes the limit of 3% that was set beforehand. Radicals' aren't checked.", "On 16 measured polarisabilities (of hydrides, halides, three metallocenes and OsO4), ωB97M-V is off by a mean of 0.31 Å³ (3.6%), which passes the limit of 6% that was set beforehand, as do its trends. It had no case like this one, so this counts as unchecked."], "vertical_ionisation_energy_eV": {"ωB97M-V": 7.59, "PBE0-D3(BJ)": 7.68, "r²SCAN-D4": 7.71, "B2GP-PLYP-D3(BJ)": 7.54, "CCSD(T)": 7.53}, "Hartree–Fock_orbitals_[binding_eV,kinetic_eV,electrons]": [[8.2, 21.6, 1, "moved to the ionisation energy"], [10.5, 21.9, 1], [11.2, 17.9, 1], [11.3, 30.5, 1], [12.8, 33.3, 1], [14.3, 28.7, 1], [14.6, 31.1, 1], [18.1, 34.4, 2], [20.6, 18.3, 1], [22.1, 16.9, 1], [31.0, 46.8, 2], [423.2, 601.9, 2]], "BEB_cross_section_Å²": {"8 eV": 0.0654, "10 eV": 0.395, "12 eV": 0.877, "15 eV": 1.87, "20 eV": 3.42, "30 eV": 5.49, "50 eV": 6.93, "70 eV": 7.06, "100 eV": 6.65, "200 eV": 5.05, "500 eV": 2.87, "1000 eV": 1.71}, "its_peak": {"eV": 64, "Å²": 7.08}, "BEB_rate_coefficient_for_Maxwellian_electrons_m³_per_s": {"kT = 2 eV": {"value": 5e-16, "with_the_methods'_highest_and_lowest_ionisation_energies": [4.7e-16, 5.1e-16]}, "kT = 3 eV": {"value": 2.8e-15, "with_the_methods'_highest_and_lowest_ionisation_energies": [2.7e-15, 2.9e-15]}, "kT = 5 eV": {"value": 1.4e-14, "with_the_methods'_highest_and_lowest_ionisation_energies": [1.4e-14, 1.4e-14]}, "kT = 10 eV": {"value": 5.9e-14, "with_the_methods'_highest_and_lowest_ionisation_energies": [5.9e-14, 6e-14]}}, "on_G₀W₀'s_levels": {"G₀W₀_levels_[binding_eV,kinetic_eV,electrons,make-up]": [[7.7, 22.8, 1, "77% As 4p, 21% N 2p"], [10.3, 25.5, 1, "40% N 2p, 39% As 4p"], [10.8, 27.1, 1, "46% N 2p, 32% As 4p"], [11.0, 19.5, 1, "51% As 4p"], [11.6, 32.3, 1, "65% N 2p, 26% As 4p"], [13.8, 30.8, 2, "42% N 2p, 25% As 4p"], [17.2, 35.0, 2, "64% N 2p, 30% H 1s"], [19.1, 18.4, 1, "52% As 4s, 26% N 2p"], [19.9, 17.7, 1, "56% As 4s, 22% N 2p"], [27.2, 47.2, 2, "60% N 2s, 26% H 1s"], [392.1, 601.4, 2, "100% N 1s", "DFT's"]], "BEB_cross_section_Å²": {"8 eV": 0.052, "10 eV": 0.366, "12 eV": 0.919, "15 eV": 2.03, "20 eV": 3.7, "30 eV": 5.93, "50 eV": 7.43, "70 eV": 7.54, "100 eV": 7.09, "200 eV": 5.37, "500 eV": 3.04, "1000 eV": 1.81}, "its_peak": {"eV": 63, "Å²": 7.57}, "BEB_rate_coefficient_for_Maxwellian_electrons_m³_per_s": {"kT = 2 eV": 5e-16, "kT = 3 eV": 3e-15, "kT = 5 eV": 1.5e-14, "kT = 10 eV": 6.4e-14}, "agreement": "Its first level, at 7.65 eV, is 1% above ωB97M-V's vertical ionisation energy. Its peak is 7% above that on Hartree–Fock's levels, and its rate at kT = 3 eV is 5% above theirs."}, "in_ωB97M-V": {"dipole_moment_D": 1.32, "mean_polarisability_Å³": 6.62}, "atoms_in_ωB97X-D3(BJ)_Å": "As 0.000 0.000 0.000; H 1.132 0.795 0.635; N 1.131 -0.976 -1.055; H 0.746 -1.805 -1.479; H 2.090 -1.100 -0.774", "run_times": ["ωB97X-D3(BJ) relaxations of a neutral species, with its vibrations, and its single points in four functionals and with spin–orbit coupling, and its ions at that structure, its Hartree–Fock orbitals and its dipole in small fields, in PySCF (5 atoms): 178 s on 4 vCPUs (AMD EPYC).", "ωB97X-D3(BJ) single points of a neutral and its cation, with the neutral's Hartree–Fock orbitals and G0W0 levels, in PySCF (5 atoms): 20 s on 4 vCPUs (AMD EPYC)."]}